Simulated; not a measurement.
{"formula": "Ni4Sn", "space_group": "Imma", "property": "relaxed structure and formation energy", "method": {"name": "r²SCAN", "program": "dft", "known_error": "On magnetic metals in our tests, it missed measured formation enthalpies by 0.08 eV per atom and volumes by 2% on average. Its competing phases and elements may have used any of our builds. Put on one zero, their energies agreed within 0.13 meV per atom in nine of ten, but about one magnetic run in fifty ended in another state."}, "notes": ["A learned potential took the relaxation's first steps, and DFT finished it. No distortion of lower symmetry was looked for, except any that an order of spins or orbitals brings, so the crystal may be unstable against one.", "The values with spin–orbit coupling rest on a further run, with no atom moved and the spins started along c. All the others leave it out.", "The hull is built from a list of measured and predicted phases of these elements, in the same method. Most of those were relaxed by a learned potential and then loosely by DFT, which in a few left the potential's cell as it was.", "In our tests the cohesive energies of 22 transition metals missed by 0.4 eV per atom on average, and a compound carries its elements' errors in proportion.", "The states at the Fermi level are averaged over about 0.1 eV.", "A label such as Ni1 counts that element's sites, in the structure's order.", "The formation energy is relative to ferromagnetic fcc Ni and grey Sn.", "Our list of phases has no other structure of this formula, so none was compared.", "r²SCAN puts grey tin, the reference for Sn, about 0.1 eV per atom too far below white tin, the metal (against the real difference in Mehl et al., arXiv:2010.07168). So a metal's formation energy can be about 0.1 eV too high for each Sn atom, as our fit to measured intermetallics also finds, with a wide scatter. That changes its energy above the hull only where elemental Sn is a competing phase."], "caution": "Some of these results are doubtful; see the notes after them.", "structure": {"cell": {"a": 3.919, "b": 5.137, "c": 12.207}, "sites": [["Ni", "4a", 0, 0, 0], ["Ni", "4e", 0, 0.25, 0.3909], ["Ni", "8h", 0, 0.0206, 0.1976], ["Sn", "4e", 0, 0.25, 0.6079]], "relaxed_in": "r²SCAN", "before_relaxation": {"source": "a calculated one from the Alexandria database", "space_group": "Imma", "cell": {"a": 3.969, "b": 5.177, "c": 12.327}, "sites": [["Ni", "4a", 0, 0, 0], ["Ni", "4e", 0, 0.25, 0.3918], ["Ni", "8h", 0, 0.0187, 0.1976], ["Sn", "4e", 0, 0.25, 0.6086]]}}, "values": {"formation_energy_eV_per_atom": -0.035, "energy_above_hull_meV_per_atom": 73, "cohesive_energy_eV_per_atom": 4.41, "band_gap_eV": 0.0, "states_at_fermi_level_per_eV_per_atom": 0.85, "unenhanced_sommerfeld_coefficient_mJ_per_K2_per_mol_of_atoms": 2.01, "density_g_per_cm3": 9.56, "volume_Å3_per_atom": 12.29, "magnetic_order": "ferromagnetic", "kind_of_order_is_decided_in_this_method": true, "net_moment_μB_per_formula_unit": 1.41, "formation_energy_with_spin_orbit_eV_per_atom": -0.034, "band_gap_with_spin_orbit_eV": 0.0, "states_at_fermi_level_with_spin_orbit_per_eV_per_atom": 0.83, "dimensions_of_bonding": 3, "is_polar": false, "nearest_neighbours_Å": {"Ni–Ni": 2.34, "Ni–Sn": 2.57}, "neighbours": {"Ni1": "8 Ni (2 at 2.41, 2 at 2.57 and 4 at 2.69 Å) and 4 Sn at 2.69 Å [cuboctahedron]", "Ni2": "10 Ni (4 at 2.53, 2 at 2.64 and 4 at 2.69 Å) and 3 Sn (2 at 2.57 and 1 at 2.65 Å)", "Ni3": "8 Ni at 2.34 to 2.78 Å and 3 Sn (2 at 2.64 and 1 at 2.75 Å)", "Sn": "13 Ni at 2.57 to 2.75 Å"}, "shortest_distances_of_other_pairs_Å": {"Sn–Sn": 3.68}, "lowest_mixture_of_other_formulas": [{"formula": "Ni3Sn2", "space_group": "Pnma", "share_of_atoms": 0.5, "formation_energy_eV_per_atom": -0.215, "structure_is_from": "the Materials Project"}, {"formula": "Ni", "share_of_atoms": 0.5}], "energy_above_that_mixture_meV_per_atom": 73}, "notes_on_the_results": {"notes": ["DFT often gives a metal weak moments that the real one lacks, so this one's may not be real."]}, "run_times": {"relaxation_and_ground_state": ["The learned potential PET-OMat, first guess at the structure, which DFT may not use (10 atoms): 8 s on 4 vCPUs (AMD EPYC).", "r²SCAN single point, 8 runs (10 atoms): from 12 s (243 k-points, light settings) to 40 s (400 k-points, spin-polarised, light settings) on 4 vCPUs (Intel Xeon), summing to 3.8 min.", "r²SCAN single point, 12 runs (spin-polarised): from 8 s (10 atoms, 243 k-points, light settings) to 53 s (20 atoms, 400 k-points) on 16 vCPUs, summing to 4.7 min.", "r²SCAN relaxation, 3 runs (spin-polarised): from 13 s (10 atoms, 320 k-points, 6 steps) to 62 s (20 atoms, 200 k-points, 5 steps) on 16 vCPUs, summing to 96 s.", "r²SCAN single point, 2 runs (10 atoms, 243 k-points, spin-polarised, light settings): 59 s to 3.5 min each on 16 vCPUs.", "r²SCAN single point with band energies (10 atoms, 800 k-points, bands at 327 k-points, spin-polarised): 60 s on 16 vCPUs (Intel Xeon).", "r²SCAN single point with density of states (10 atoms, 144 k-points, 1,152-point k-mesh for the density of states, spin-polarised): 21 s on 16 vCPUs (Intel Xeon).", "r²SCAN+SOC single point with density of states (10 atoms, 144 k-points, 1,152-point k-mesh for the density of states): 26 s on 16 vCPUs (AMD EPYC).", "Together these used 3.6 vCPU-hours."]}}